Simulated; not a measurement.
{"formula": "NiCu3", "space_group": "I4/mmm", "property": "phonon-limited electrical resistivity", "method": {"name": "Harmonic phonons and their coupling to the electrons by linear response in r²SCAN, without spin–orbit coupling, and then the Boltzmann equation, whose result our own script scales to the converged plasma energy", "program": "dft", "known_error": "In our tests it gave 0.35 to 1.6 times the measured resistivities of 37 compounds, and typically 0.85 times."}, "notes": ["Its metals are perfectly ordered here, and a real alloy of them may not be. The resistivity is the ordered model's. Scattering by disorder is left out, and can far outweigh the phonons', so the disordered alloy's may be many times higher.", "The mesh of phonons stands for a supercell 12 Å wide. The electrons' smearing of 0.4 eV, with which the phonons were calculated, can hide a weak charge-density wave. For the sums over the Fermi surface, the phonons and their coupling were interpolated onto a much denser mesh.", "The resistivity that is given without an axis is the inverse of the conductivity's mean over directions, the mean free path is a mean too, and the plasma energy a root mean square.", "In our tests on 20 superconductors, λ in r²SCAN was typically 1.5 times the value inferred from experiment."], "values": {"resistivity_300K_microohm_cm": 2.4, "resistivity_by_axis_300K_microohm_cm": {"a": 2.6, "c": 2.1}, "resistivity_rise_300K_percent_per_K": 0.37, "resistivity_77K_microohm_cm": 0.3, "resistivity_of_8nm_wire_along_best_of_three_axes_300K_microohm_cm": 12, "current_weighted_mean_free_path_300K_nm": 36, "drude_lifetime_300K_fs": 54, "electronic_thermal_conductivity_by_wiedemann_franz_300K_W_per_m_K": 310, "plasma_energy_eV": 6.2, "plasma_energy_by_axis_eV": {"a": 6.0, "c": 6.5}, "root_mean_square_fermi_speed_1e6_m_per_s": 0.63, "states_of_both_spins_at_fermi_level_per_eV_per_atom": 0.41, "electron_phonon_coupling_lambda": 0.08, "transport_electron_phonon_coupling": 0.09, "phonon_energy_below_which_half_of_the_transport_coupling_lies_meV": 21, "phonon_energy_below_which_half_of_the_resistivity_at_77K_lies_meV": 18}, "measured": ["Measured on Cu0.75Ni0.25 (alloy, Fm-3m): resistivity 30.6 μΩ cm (polycrystal, 293 K, annealed, nominal composition)."], "structure": {"cell": {"a": 3.573, "c": 6.974}, "sites": [["Ni", "2a", 0, 0, 0], ["Cu", "2b", 0, 0, 0.5], ["Cu", "4d", 0, 0.5, 0.25]], "relaxed_in": "r²SCAN", "starting_structure": "a calculated one from the Alexandria database"}, "ground_state": {"method": "r²SCAN", "program": "dft", "energy_above_hull_meV_per_atom": 30, "magnetic_order": "none"}, "notes_on_the_results": {"notes": ["In μΩ cm, the resistivity is 1207 times the transport coupling, λ_tr, over the square of the plasma energy in eV, times 0.94 for how fully 300 K excites the phonons, and times 0.93 for the rest: the current favours the states that scatter least, and the bands change within kT of the Fermi level. The rise with temperature and the value at 77 K are by Ziman's formula, which at 77 K lay 10 to 80% above the full Boltzmann equation in our tests.", "The wire is a square one along c, the best of three directions at right angles, whose walls scatter every electron diffusely. Wires in other directions may differ: in our two tests on cubic metals, they gave up to 7% more in NiAl, and about twice as much in ReO₃.", "The mean free path isn't scaled to the converged plasma energy, and its convergence with the mesh for the Fermi surface wasn't checked. With an eighth of the points on the mesh for the Fermi surface, the resistivity comes out 2% higher, and changes by up to 3% along single directions, and the wire's differs by 1%. The full mesh's density of states is within 3% of the converged one. The phonons' own mesh wasn't refined. At q = (0.5, 0, 0.5) in the reciprocal axes of the cell that is given, where a distortion would double the primitive cell, the phonons are merely interpolated, so an instability there could be missed."]}, "run_times": {"this_property": ["r²SCAN single point (4 atoms, 200 k-points): 4 s on 4 vCPUs (Intel Xeon).", "r²SCAN relaxation (4 atoms, 864 k-points, 4 steps): 12 s on 4 vCPUs (Intel Xeon).", "r²SCAN relaxation (4 atoms, 4,800 k-points, 5 steps): 13 s on 16 vCPUs (Intel Xeon).", "r²SCAN DFPT electron–phonon coupling with its ground state, Boltzmann resistivity and Eliashberg equations (4 atoms, 864 k-points, 32-point q-mesh, 16,384-point fine k- and q-mesh): 35 min on 60 vCPUs (Intel Xeon).", "Together these used 35 vCPU-hours."]}}